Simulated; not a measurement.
{"formula": "Ta2PtCu", "space_group": "Pmm2", "property": "relaxed structure and formation energy", "method": {"name": "r²SCAN", "program": "dft", "known_error": "On alloys and other crystals with few anions or none in our tests, it missed measured formation enthalpies by 0.05 eV per atom and volumes by 1.5% on average. Its competing phases and elements may have used any of our builds. Put on one zero, their energies agreed within 0.13 meV per atom in nine of ten, but about one magnetic run in fifty ended in another state."}, "notes": ["A learned potential took the relaxation's first steps, and DFT finished it. No distortion of lower symmetry was looked for, except any that an order of spins or orbitals brings, so the crystal may be unstable against one.", "The values with spin–orbit coupling rest on a further run, with no atom moved. All the others leave it out.", "The hull is built from a list of measured and predicted phases of these elements, in the same method. Most of those were relaxed by a learned potential and then loosely by DFT, which in a few left the potential's cell as it was.", "In our tests the cohesive energies of 22 transition metals missed by 0.4 eV per atom on average, and a compound carries its elements' errors in proportion.", "The states at the Fermi level are averaged over about 0.1 eV.", "A label such as Ta1 counts that element's sites, in the structure's order.", "The formation energy is relative to bcc Ta, fcc Pt and fcc Cu.", "Our list of phases has no other structure of this formula, so none was compared."], "values": {"formation_energy_eV_per_atom": -0.317, "energy_above_hull_meV_per_atom": 87, "cohesive_energy_eV_per_atom": 6.69, "band_gap_eV": 0.0, "states_at_fermi_level_per_eV_per_atom": 0.63, "unenhanced_sommerfeld_coefficient_mJ_per_K2_per_mol_of_atoms": 1.49, "density_g_per_cm3": 16.29, "volume_Å3_per_atom": 15.82, "magnetic_order": "none", "formation_energy_with_spin_orbit_eV_per_atom": -0.32, "band_gap_with_spin_orbit_eV": 0.0, "states_at_fermi_level_with_spin_orbit_per_eV_per_atom": 0.65, "dimensions_of_bonding": 3, "is_polar": true, "nearest_neighbours_Å": {"Ta–Cu": 2.68, "Pt–Cu": 2.71, "Ta–Pt": 2.73}, "neighbours": {"Ta1": "4 Cu at 2.68 Å, 2 Pt at 2.73 and 3.16 Å and 8 Ta (4 at 2.90, 2 at 3.14 and 2 at 3.42 Å)", "Ta2": "4 Pt at 2.73 Å, 2 Cu at 2.82 and 3.06 Å and 8 Ta (4 at 2.90, 2 at 3.14 and 2 at 3.42 Å)", "Pt": "4 Cu at 2.71 Å, 6 Ta (5 at 2.73 and 1 at 3.16 Å) and 2 Pt at 3.14 Å", "Cu": "6 Ta (4 at 2.68, 1 at 2.82 and 1 at 3.06 Å), 4 Pt at 2.71 Å and 2 Cu at 3.14 Å"}, "lowest_mixture_of_other_formulas": [{"formula": "Ta3Pt", "space_group": "Pm-3n", "share_of_atoms": 0.6, "formation_energy_eV_per_atom": -0.46, "structure_is_by_analogy": true}, {"formula": "TaPt2Cu", "space_group": "Pmmn", "share_of_atoms": 0.2, "formation_energy_eV_per_atom": -0.642, "structure_is_from": "OQMD"}, {"formula": "Cu", "share_of_atoms": 0.2}], "energy_above_that_mixture_meV_per_atom": 87}, "structure": {"cell": {"a": 3.141, "b": 3.421, "c": 5.887}, "sites": [["Ta", "1a", 0, 0, 0], ["Ta", "1d", 0.5, 0.5, 0.2945], ["Pt", "1a", 0, 0, 0.5371], ["Cu", "1d", 0.5, 0.5, 0.774]], "relaxed_in": "r²SCAN", "before_relaxation": {"source": "a calculated one from the Alexandria database", "space_group": "Pmm2", "cell": {"a": 3.148, "b": 3.463, "c": 5.931}, "sites": [["Ta", "1a", 0, 0, 0], ["Ta", "1d", 0.5, 0.5, 0.2923], ["Pt", "1a", 0, 0, 0.5354], ["Cu", "1d", 0.5, 0.5, 0.7728]]}}, "notes_on_the_results": {"notes": ["No lower state came from starting with parallel or opposed spins."]}, "run_times": {"relaxation_and_ground_state": ["The learned potential PET-MAD, first guess at the structure, which DFT may not use (4 atoms): 12 s on 4 vCPUs (AMD EPYC).", "r²SCAN single point, 13 runs: from 7 s (4 atoms, 550 k-points, light settings) to 32 s (8 atoms, 240 k-points, spin-polarised, light settings) on 4 vCPUs, summing to 3.2 min.", "r²SCAN relaxation (4 atoms, 630 k-points, 7 steps): 29 s on 4 vCPUs (Intel Xeon).", "r²SCAN relaxation (4 atoms, 3,366 k-points, 6 steps): 27 s on 16 vCPUs (AMD EPYC).", "r²SCAN single point with band energies (4 atoms, 720 k-points, bands at 534 k-points): 22 s on 4 vCPUs (AMD EPYC).", "r²SCAN single point with density of states (4 atoms, 2,754 k-points): 25 s on 4 vCPUs (AMD EPYC).", "r²SCAN+SOC single point with density of states (4 atoms, 2,754 k-points): 36 s on 16 vCPUs (AMD EPYC).", "Together these used 35 vCPU-minutes."]}}